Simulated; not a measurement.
{"formula": "K2Pt(CN)4Cl2", "space_group": "P2_1/c", "property": "band gap", "method": {"name": "HSE06, without phonons or spin–orbit coupling, but for the values that name the coupling", "program": "dft", "known_error": "We have no test on such crystals, and in our tests on nine compounds of Pd, Pt or Ir without moments, none an oxide, fluoride or chloride, HSE06 missed the measured gap by 0.3 eV on average, either way."}, "notes": ["If this gap lies between the filled and the empty d levels of Pt, excitations within that shell can absorb light far below it.", "The change that spin–orbit coupling makes to the gap is from HSE06 made self-consistent with it."], "values": {"band_gap_eV": 3.97, "gap_type": "direct", "valence_top_at": "Γ", "conduction_bottom_at": "Γ", "least_direct_gap_eV": 3.97, "band_gap_with_spin_orbit_eV": 3.97, "least_direct_gap_with_spin_orbit_eV": 3.97}, "structure": {"cell": {"a": 7.131, "b": 8.98, "c": 8.534, "beta": 106.37}, "sites": [["K", "4e", 0.4838, 0.2271, 0.3742], ["Pt", "2a", 0, 0, 0], ["C", "4e", 0.1945, 0.5517, 0.7127], ["C", "4e", 0.2057, 0.5399, 0.3864], ["N", "4e", 0.315, 0.5787, 0.832], ["N", "4e", 0.3317, 0.5614, 0.3283], ["Cl", "4e", 0.1087, 0.2493, 0.037]], "relaxed_in": "r²SCAN", "starting_structure": "a measured one from the Crystallography Open Database"}, "ground_state": {"method": "r²SCAN", "program": "dft", "energy_above_hull_meV_per_atom": 360, "band_gap_eV": 2.85, "band_gap_with_spin_orbit_eV": 2.85, "magnetic_order": "none"}, "run_times": {"this_property": ["HSE06 single point with band energies (26 atoms, 24 k-points, bands at 5 k-points): 15 s on 32 vCPUs (AMD EPYC).", "HSE06 single point (26 atoms, 8 k-points): 13 s on 16 vCPUs (AMD EPYC).", "HSE06+SOC single point (26 atoms, 8 k-points): 77 s on 16 vCPUs (AMD EPYC).", "Together these used 32 vCPU-minutes."]}}